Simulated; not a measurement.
{"series": "Responses to fields and strains: Hf0.5Zr0.5O2 with 2 Y on cation sites, 1 X on cation sites and 1 anion vacancy, in a cell of 32 formula units, stress-free", "what_changes": "the element X", "about": "These values are gathered from the members' own records, and the series may have further members that aren't given here. A pair of members is compared in the methods that have both. The methods disagree on it if two put it in opposite orders, each by more than any stated margin, and it's otherwise too close to tell if one is within that margin. Signs are counted likewise. A percentage is null where the mean size is within the margin. Agreement between methods doesn't show that they're right.", "quantities": [{"quantity": "the polar phase's mean static permittivity", "methods_and_checks": ["DFT, for one domain at 0 K, from structures that the learned potential PET-MAD proposed. Each functional has its own relaxations. Against measurements, the static permittivity of stress-free cells in r²SCAN+rVV10 had errors of −31 to +145% (8 values) in HfO2 and its alloys and −11 to +27% (6 values) in ZrO2 and its alloys."], "members": [{"member": "Ge", "r²SCAN+rVV10": 24.0, "r²SCAN": 24.5, "PBEsol": 25.8, "LDA": 24.5, "HSE06": 23.6}, {"member": "Ce", "r²SCAN+rVV10": 23.6, "r²SCAN": 24.4, "PBEsol": 25.1, "LDA": 23.8, "HSE06": 23.5}, {"member": "Ti", "r²SCAN+rVV10": 24.3, "r²SCAN": 25.3, "PBEsol": 25.6, "LDA": 24.0, "HSE06": 24.7}], "agreement": {"margin": 0.2, "all methods": {"on_each_member's_sign": {"agree": 3, "disagree": 0}, "on_each_pair's_order": {"agree": 0, "disagree": 1, "too_close_to_tell": 2}}, "r²SCAN against r²SCAN+rVV10": {"on_each_member's_sign": {"agree": 3, "disagree": 0}, "on_each_pair's_order": {"agree": 2, "disagree": 0, "too_close_to_tell": 1}, "mean_difference": 0.767, "mean_absolute_difference_as_percent_of_the_mean_size": 3.2, "mean_absolute_difference_in_changes_between_members_as_percent_of_their_mean_size": 71.4}, "PBEsol against r²SCAN+rVV10": {"on_each_member's_sign": {"agree": 3, "disagree": 0}, "on_each_pair's_order": {"agree": 2, "disagree": 0, "too_close_to_tell": 1}, "mean_difference": 1.53, "mean_absolute_difference_as_percent_of_the_mean_size": 6.4, "mean_absolute_difference_in_changes_between_members_as_percent_of_their_mean_size": 71.4}, "LDA against r²SCAN+rVV10": {"on_each_member's_sign": {"agree": 3, "disagree": 0}, "on_each_pair's_order": {"agree": 1, "disagree": 1, "too_close_to_tell": 1}, "mean_difference": 0.133, "mean_absolute_difference_as_percent_of_the_mean_size": 1.4, "mean_absolute_difference_in_changes_between_members_as_percent_of_their_mean_size": 114.3}, "HSE06 against r²SCAN+rVV10": {"on_each_member's_sign": {"agree": 3, "disagree": 0}, "on_each_pair's_order": {"agree": 2, "disagree": 0, "too_close_to_tell": 1}, "mean_difference": -0.0333, "mean_absolute_difference_as_percent_of_the_mean_size": 1.3, "mean_absolute_difference_in_changes_between_members_as_percent_of_their_mean_size": 114.3}}}, {"quantity": "the polar phase's e33, in C/m²", "methods_and_checks": ["DFT, for one domain at 0 K, from structures that the learned potential PET-MAD proposed. Each functional has its own relaxations. Signs are for an axis along the polarisation, as counted from the fluorite structure. This quantity wasn't checked against measurements in HfO2 or ZrO2."], "members": [{"member": "Ge", "r²SCAN+rVV10": -1.18, "r²SCAN": -0.91, "PBEsol": -1.25, "LDA": -1.32, "HSE06": -0.81}, {"member": "Ce", "r²SCAN+rVV10": -1.39, "r²SCAN": -1.23, "PBEsol": -1.29, "LDA": -1.47, "HSE06": -1.15}, {"member": "Ti", "r²SCAN+rVV10": -1.25, "r²SCAN": -1.25, "PBEsol": -1.2, "LDA": -1.32, "HSE06": -1.56}], "agreement": {"margin": 0.015, "all methods": {"on_each_member's_sign": {"agree": 3, "disagree": 0}, "on_each_pair's_order": {"agree": 1, "disagree": 2}}, "r²SCAN against r²SCAN+rVV10": {"on_each_member's_sign": {"agree": 3, "disagree": 0}, "on_each_pair's_order": {"agree": 2, "disagree": 1}, "mean_difference": 0.143, "mean_absolute_difference_as_percent_of_the_mean_size": 11.3, "mean_absolute_difference_in_changes_between_members_as_percent_of_their_mean_size": 128.6}, "PBEsol against r²SCAN+rVV10": {"on_each_member's_sign": {"agree": 3, "disagree": 0}, "on_each_pair's_order": {"agree": 2, "disagree": 1}, "mean_difference": 0.0267, "mean_absolute_difference_as_percent_of_the_mean_size": 5.8, "mean_absolute_difference_in_changes_between_members_as_percent_of_their_mean_size": 81.0}, "LDA against r²SCAN+rVV10": {"on_each_member's_sign": {"agree": 3, "disagree": 0}, "on_each_pair's_order": {"agree": 2, "disagree": 0, "too_close_to_tell": 1}, "mean_difference": -0.0967, "mean_absolute_difference_as_percent_of_the_mean_size": 7.6, "mean_absolute_difference_in_changes_between_members_as_percent_of_their_mean_size": 33.3}, "HSE06 against r²SCAN+rVV10": {"on_each_member's_sign": {"agree": 3, "disagree": 0}, "on_each_pair's_order": {"agree": 2, "disagree": 1}, "mean_difference": 0.1, "mean_absolute_difference_as_percent_of_the_mean_size": 24.1, "mean_absolute_difference_in_changes_between_members_as_percent_of_their_mean_size": 323.8}}}, {"quantity": "the polar phase's d33 with its plane clamped, in pm/V", "methods_and_checks": ["DFT, for one domain at 0 K, from structures that the learned potential PET-MAD proposed. Each functional has its own relaxations. Signs are for an axis along the polarisation, as counted from the fluorite structure. This quantity wasn't checked against measurements in HfO2 or ZrO2."], "members": [{"member": "Ge", "r²SCAN+rVV10": -3.06, "r²SCAN": -2.3, "PBEsol": -3.59, "LDA": -3.42, "HSE06": -2.0}, {"member": "Ce", "r²SCAN+rVV10": -3.76, "r²SCAN": -3.29, "PBEsol": -3.57, "LDA": -3.93, "HSE06": -2.98}, {"member": "Ti", "r²SCAN+rVV10": -3.24, "r²SCAN": -3.26, "PBEsol": -3.22, "LDA": -3.41, "HSE06": -4.23}], "agreement": {"margin": 0.05, "all methods": {"on_each_member's_sign": {"agree": 3, "disagree": 0}, "on_each_pair's_order": {"agree": 0, "disagree": 2, "too_close_to_tell": 1}}, "r²SCAN against r²SCAN+rVV10": {"on_each_member's_sign": {"agree": 3, "disagree": 0}, "on_each_pair's_order": {"agree": 2, "disagree": 0, "too_close_to_tell": 1}, "mean_difference": 0.403, "mean_absolute_difference_as_percent_of_the_mean_size": 12.4, "mean_absolute_difference_in_changes_between_members_as_percent_of_their_mean_size": 111.4}, "PBEsol against r²SCAN+rVV10": {"on_each_member's_sign": {"agree": 3, "disagree": 0}, "on_each_pair's_order": {"agree": 1, "disagree": 1, "too_close_to_tell": 1}, "mean_difference": -0.107, "mean_absolute_difference_as_percent_of_the_mean_size": 7.4, "mean_absolute_difference_in_changes_between_members_as_percent_of_their_mean_size": 102.9}, "LDA against r²SCAN+rVV10": {"on_each_member's_sign": {"agree": 3, "disagree": 0}, "on_each_pair's_order": {"agree": 2, "disagree": 0, "too_close_to_tell": 1}, "mean_difference": -0.233, "mean_absolute_difference_as_percent_of_the_mean_size": 7.0, "mean_absolute_difference_in_changes_between_members_as_percent_of_their_mean_size": 27.1}, "HSE06 against r²SCAN+rVV10": {"on_each_member's_sign": {"agree": 3, "disagree": 0}, "on_each_pair's_order": {"agree": 2, "disagree": 1}, "mean_difference": 0.283, "mean_absolute_difference_as_percent_of_the_mean_size": 28.1, "mean_absolute_difference_in_changes_between_members_as_percent_of_their_mean_size": 292.9}}}, {"quantity": "the tetragonal phase's mean static permittivity", "methods_and_checks": ["DFT, for one domain at 0 K, from structures that the learned potential PET-MAD proposed. Each functional has its own relaxations. Against measurements, the static permittivity of stress-free cells in r²SCAN+rVV10 had errors of −31 to +145% (8 values) in HfO2 and its alloys and −11 to +27% (6 values) in ZrO2 and its alloys."], "members": [{"member": "Ge", "r²SCAN+rVV10": 34.7, "r²SCAN": 39.0, "PBEsol": 37.3, "LDA": 33.3, "HSE06": 35.7}, {"member": "Ce", "note": "In r²SCAN the tetragonal cell has distorted with the cell's own period, and only 79% of the Hf and Zr that could have eight bonds keep them. That can halve its permittivity. The other methods are in a less distorted form.", "r²SCAN+rVV10": 42.9, "r²SCAN": 50.3, "PBEsol": 45.9, "LDA": 40.6, "HSE06": 45.0}, {"member": "Ti", "r²SCAN+rVV10": 38.9, "r²SCAN": 44.6, "PBEsol": 41.1, "LDA": 35.1, "HSE06": 39.9}], "agreement": {"margin": 0.4, "all methods": {"on_each_member's_sign": {"agree": 3, "disagree": 0}, "on_each_pair's_order": {"agree": 3, "disagree": 0}}, "r²SCAN against r²SCAN+rVV10": {"on_each_member's_sign": {"agree": 3, "disagree": 0}, "on_each_pair's_order": {"agree": 3, "disagree": 0}, "mean_difference": 5.8, "mean_absolute_difference_as_percent_of_the_mean_size": 14.9, "mean_absolute_difference_in_changes_between_members_as_percent_of_their_mean_size": 37.8}, "PBEsol against r²SCAN+rVV10": {"on_each_member's_sign": {"agree": 3, "disagree": 0}, "on_each_pair's_order": {"agree": 3, "disagree": 0}, "mean_difference": 2.6, "mean_absolute_difference_as_percent_of_the_mean_size": 6.7, "mean_absolute_difference_in_changes_between_members_as_percent_of_their_mean_size": 9.8}, "LDA against r²SCAN+rVV10": {"on_each_member's_sign": {"agree": 3, "disagree": 0}, "on_each_pair's_order": {"agree": 3, "disagree": 0}, "mean_difference": -2.5, "mean_absolute_difference_as_percent_of_the_mean_size": 6.4, "mean_absolute_difference_in_changes_between_members_as_percent_of_their_mean_size": 29.3}, "HSE06 against r²SCAN+rVV10": {"on_each_member's_sign": {"agree": 3, "disagree": 0}, "on_each_pair's_order": {"agree": 3, "disagree": 0}, "mean_difference": 1.37, "mean_absolute_difference_as_percent_of_the_mean_size": 3.5, "mean_absolute_difference_in_changes_between_members_as_percent_of_their_mean_size": 13.4}}}, {"quantity": "the monoclinic phase's mean static permittivity", "methods_and_checks": ["DFT, for one domain at 0 K, from structures that the learned potential PET-MAD proposed. Each functional has its own relaxations. Against measurements, the static permittivity of stress-free cells in r²SCAN+rVV10 had errors of −31 to +145% (8 values) in HfO2 and its alloys and −11 to +27% (6 values) in ZrO2 and its alloys."], "members": [{"member": "Ge", "r²SCAN+rVV10": 18.2, "r²SCAN": 18.6, "PBEsol": 19.1, "LDA": 18.1, "HSE06": 18.0}, {"member": "Ce", "r²SCAN+rVV10": 18.6, "r²SCAN": 19.1, "PBEsol": 19.6, "LDA": 18.5, "HSE06": 18.3}, {"member": "Ti", "r²SCAN+rVV10": 18.6, "r²SCAN": 19.0, "PBEsol": 19.5, "LDA": 18.5, "HSE06": 18.3}], "agreement": {"margin": 0.2, "all methods": {"on_each_member's_sign": {"agree": 3, "disagree": 0}, "on_each_pair's_order": {"agree": 2, "disagree": 0, "too_close_to_tell": 1}}, "r²SCAN against r²SCAN+rVV10": {"on_each_member's_sign": {"agree": 3, "disagree": 0}, "on_each_pair's_order": {"agree": 2, "disagree": 0, "too_close_to_tell": 1}, "mean_difference": 0.433, "mean_absolute_difference_as_percent_of_the_mean_size": 2.3, "mean_absolute_difference_in_changes_between_members_as_percent_of_their_mean_size": 25.0}, "PBEsol against r²SCAN+rVV10": {"on_each_member's_sign": {"agree": 3, "disagree": 0}, "on_each_pair's_order": {"agree": 2, "disagree": 0, "too_close_to_tell": 1}, "mean_difference": 0.933, "mean_absolute_difference_as_percent_of_the_mean_size": 5.1, "mean_absolute_difference_in_changes_between_members_as_percent_of_their_mean_size": 25.0}, "LDA against r²SCAN+rVV10": {"on_each_member's_sign": {"agree": 3, "disagree": 0}, "on_each_pair's_order": {"agree": 2, "disagree": 0, "too_close_to_tell": 1}, "mean_difference": -0.1, "mean_absolute_difference_as_percent_of_the_mean_size": 0.5, "mean_absolute_difference_in_changes_between_members_as_percent_of_their_mean_size": 0.0}, "HSE06 against r²SCAN+rVV10": {"on_each_member's_sign": {"agree": 3, "disagree": 0}, "on_each_pair's_order": {"agree": 2, "disagree": 0, "too_close_to_tell": 1}, "mean_difference": -0.267, "mean_absolute_difference_as_percent_of_the_mean_size": 1.4, "mean_absolute_difference_in_changes_between_members_as_percent_of_their_mean_size": 25.0}}}]}